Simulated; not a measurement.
{"formula": "Pt", "space_group": "Fm-3m", "property": "optical response and colour of a metal", "method": {"name": "r²SCAN", "program": "dft", "known_error": "In our tests on 21 metals, its reflectance near 633 nm missed the measured one by 4 percentage points in the median, but by 19 to 28 in copper, TiN and AuAl₂, and in an earlier test by 38 in VN."}, "notes": ["The spectrum is that of independent particles, without local fields or spin–orbit coupling. The free electrons' damping isn't calculated, but taken as 0.1 eV. The transitions between bands are smeared by 0.1 eV, and their lifetimes, which would smooth peaks and dips, are left out.", "A reflectance is a flat surface's at normal incidence, and the colour is that of its mirror reflection in daylight. They and ε are means over polarisations. The film is free-standing and has that mean ε, and the sunlight is AM1.5G. The sphere is far smaller than the wavelength, and a value for a range is a mean over photon energy.", "The lowest plasmon is taken as the first energy at which ε₁ rises through zero with an ε₂ under 2, or under 5 if that zero is sharp."], "caution": "The crystal's structure or ground state is in some doubt; see the notes after the results.", "structure": {"cell": {"a": 3.94}, "sites": [["Pt", "4a", 0, 0, 0]], "relaxed_in": "r²SCAN", "starting_structure": "a measured one from the Crystallography Open Database"}, "values": {"unscreened_plasma_energy_of_free_electrons_eV": 8.86, "lowest_plasmon_eV": null, "interband_onset_eV": null, "reflectance_percent": {"450 nm": 72, "550 nm": 78, "633 nm": 79, "650 nm": 80}, "permittivity_at_633_nm": {"ε1": -26, "ε2": 22}, "interband_ε2": {"0.5 eV": 98, "0.75 eV": 65, "1 eV": 48, "1.25 eV": 38, "1.5 eV": 30, "2 eV": 20, "3 eV": 10, "5 eV": 4.3}, "plasmonic_quality_−ε1/ε2_at_633_nm": 1.2, "colour_CIELAB": {"L*": 91, "a*": 0, "b*": 4, "C*": 4}, "sunlight_absorbed_by_an_opaque_piece_percent": 19, "daylight_through_a_10_nm_film_percent": 17, "absorption_of_a_small_sphere_in_water_um2_per_um3": {"400 to 700 nm": 11, "700 to 1350 nm": 1.8}, "mean_interband_ε2_from_800_to_2500_nm": 52}, "measured": ["Measured: plasma energy 5.15 eV (fcc, optical)."], "ground_state": {"method": "r²SCAN", "program": "dft", "energy_above_hull_meV_per_atom": 0, "magnetic_order": "none"}, "notes_on_the_results": {"notes": ["The mean ε₁ first rises through zero at 6.19 eV, but with an ε₂ of 3.0 that is too damped to count as a plasmon. With such a loss a zero counts only if its width is under a fifth of its energy, and this one's is 1.92 eV. The mean ε has no plasmon up to 24 eV.", "The mean ε₂ of the transitions between bands is already over 1 at 0.3 eV, the lowest energy that is looked at, so no onset is given.", "The absorption of a small sphere of it in water has no strong, clear peak between 0.5 and 5 eV, but rises to 118 μm² per μm³ by 5 eV. The sphere's plasmon needs ε₁ near −3.5 and a small ε₂.", "The remaining notes are on the crystal's structure and ground state.", "Learned potentials relaxed some other structures of this formula and put them higher, and DFT didn't calculate them, so one may still be lower."]}, "run_times": {"this_property": ["r²SCAN single point with independent-particle optics (1 atom, 16×16×16 k-mesh, 11 empty bands): 12 s on 4 vCPUs (AMD EPYC)."]}}